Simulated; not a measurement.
{"formula": "Sn3BiAs4", "space_group": "Cmmm", "property": "orbital make-up of the electronic states", "method": {"name": "r²SCAN+rVV10, with Löwdin's projections of the states", "program": "our DFT code", "known_error": "In our tests on 61 crystals, our DFT code and VASP agreed within 0.05 eV on a centre and 1 point on a share nine times in ten, but another choice of orbitals often changes a share by 10 to 60% of itself, and typically moves a centre by 0.1 eV, or by 0.3 for an early metal's d and 0.7 for a metal's p."}, "notes": ["Our DFT code projects the states on free atoms' orbitals, made orthogonal by Löwdin's method, and our own script averages over energy, so counts and shares are approximate.", "A shell's centre is the mean energy of the middle 80% of its filled states, over all its element's atoms, and its marks are the means around their 10% and 90% points. Its count includes its share of the bonds, so a formally empty shell has one too.", "Energies are from the Fermi level, and states are counted down to −17 eV. A shell may have gaps between its marks, so its centre is a mean and needn't be a level. Weight in a distant band can pull a mark far out, and the centre too.", "Densities of states are of both spins, and are converged to about 5%, except beside narrow peaks and in dips. Those at the Fermi level are averaged over about 0.1 eV, so beside a steep edge they take in its tail.", "The rest of the states lies in shells that aren't named, such as most elements' outer s, or in no orbital, as between the atoms.", "These states are calculated without spin–orbit coupling, which would split Bi 6p and Sn 5p."], "structure": {"cell": {"a": 8.199, "b": 11.564, "c": 4.089}, "sites": [["Sn", "2a", 0, 0, 0], ["Sn", "4f", 0.25, 0.25, 0.5], ["Bi", "2b", 0.5, 0, 0], ["As", "4h", 0.241, 0, 0.5], ["As", "4i", 0, 0.2458, 0]], "relaxed_in": "r²SCAN+rVV10", "starting_structure": "a calculated one from the Alexandria database"}, "values": {"filled_shells": {"Sn 5s": {"electrons_per_atom": 1.6, "centre_eV": -6.86, "lower_mark_eV": -11.2, "upper_mark_eV": -1.7}, "Sn 5p": {"electrons_per_atom": 2.1, "centre_eV": null, "lower_mark_eV": null, "upper_mark_eV": -1.1}, "Bi 6s": {"electrons_per_atom": 1.9, "centre_eV": -10.86, "lower_mark_eV": -13.5, "upper_mark_eV": -4.4}, "Bi 6p": {"electrons_per_atom": 2.6, "centre_eV": -3.82, "lower_mark_eV": null, "upper_mark_eV": -1.0}, "As 4s": {"electrons_per_atom": 1.7, "centre_eV": -10.77, "lower_mark_eV": -12.8, "upper_mark_eV": -5.2}, "As 4p": {"electrons_per_atom": 3.6, "centre_eV": -3.17, "lower_mark_eV": -7.4, "upper_mark_eV": -0.9}}, "states_at_the_fermi_level_per_eV_per_atom": 0.36, "mean_states_per_eV_per_atom_in_ranges_from_the_fermi_level": {"−1.5 to 0 eV": 0.44, "−0.3 to 0 eV": 0.35, "0 to 0.3 eV": 0.38, "0 to 1.5 eV": 0.32}, "shares_at_the_fermi_level_percent": {"As 4p": 46, "Sn 5p": 19, "Sn 5s": 16, "Bi 6p": 11, "As 4s": 3, "Bi 6s": 2, "the rest": 3}, "states_at_the_fermi_level_per_eV_per_atom_of_its_element": {"Sn 5s": 0.15, "Sn 5p": 0.18, "Bi 6s": 0.058, "Bi 6p": 0.31, "As 4s": 0.025, "As 4p": 0.34}}, "ground_state": {"method": "r²SCAN+rVV10", "program": "our DFT code", "energy_above_hull_meV_per_atom": 29, "magnetic_order": "none"}, "notes_on_the_results": {"notes": ["Part of Sn 5p lies far down, among the s bands, which pull its lower mark down to −11.7 eV, and can pull its centre too, which comes out at −4.33 eV, so neither is given as a value.", "Part of Bi 6p lies far down, among the s bands, which pull its lower mark down to −10.2 eV, so that isn't given as a value.", "Within 1.5 eV of the Fermi level the density of states, per eV and atom and averaged over about 0.1 eV, is highest (0.58) at the lower end of that range. Within 1.5 eV of the Fermi level it is lowest (0.16) at +1.05 eV."]}, "run_times": {"this_property": ["Our DFT code, r²SCAN+rVV10 single point with density of states (8 atoms, 324 k-points, 1,600-point k-mesh for the density of states): 31 s on 16 vCPUs (AMD EPYC)."]}}